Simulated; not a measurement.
{"formula": "Cu2MgSiS4", "space_group": "Pmn2_1", "property": "a calculation that gave no result", "of": "the paramagnet's gap, local moments and mass enhancement, from its d electrons' repulsion", "method": {"name": "DFT+DMFT, starting from the crystal as relaxed in r²SCAN", "program": "Quantum ESPRESSO 7.5", "settings": {"double_counting": "fixed", "bands": "pbesol", "kelvin": 600, "anion_u": true}, "in_general": "Dynamical mean-field theory solves open d shells' density–density repulsion by quantum Monte Carlo, without magnetic order, spin–orbit coupling or correlations between atoms. It starts from DFT, with a fixed U lowering anions' p levels. U is from linear response (±0.5 eV), and J 70% of the atom's. Gaps are mostly within 1 eV of measurement (Fe₂O₃'s is nearly doubled), γ within about threefold. Some Mott insulators stay metallic. This calculation starts from PBEsol's bands. In our tests its gaps on r²SCAN's and PBEsol's bands differed by up to about 0.8 eV, either way. On r²SCAN's its γ was lower in 9 of 10 metals, typically by 15%, and so further below measurement in 8. On r²SCAN's bands over a third of the high-spin oxides of Mn, Fe and Co didn't settle, and so got no values. On PBEsol's, the fluoride MnF₂'s gap is 2 to 4 eV too narrow. Quantum ESPRESSO gives the bands and U. TRIQS gives the orbitals and lattice sums, and w2dynamics the Monte Carlo, which TRIQS repeats. Our own scripts run the loop, fit the self-energy, and derive gaps, masses and γ."}, "notes": ["Its times may leave out other runs that it had begun."], "structure": {"cell": {"a": 7.543, "b": 6.406, "c": 6.17}, "sites": [["Cu", "4b", 0.2479, 0.1766, 0], ["Mg", "2a", 0, 0.3439, 0.4897], ["Si", "2a", 0, 0.678, 0.9919], ["S", "2a", 0, 0.3587, 0.889], ["S", "2a", 0, 0.6953, 0.3389], ["S", "4b", 0.2284, 0.8379, 0.8691]], "relaxed_in": "r²SCAN", "starting_structure": "a measured one from the Crystallography Open Database"}, "notes_on_the_results": {"notes": ["In PBEsol without spin, the d shell of Cu has under 0.25 states in the nearest 1.5 eV of the filled bands or of the empty ones. That is this method's cut-off, so it finds no open shell to correlate."]}, "run_times": {"this_calculation": ["Quantum ESPRESSO, PBEsol ground state with its orbital projections (16 atoms): 24 s on 16 vCPUs (AMD EPYC)."]}}